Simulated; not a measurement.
{"formula": "La2Rh3IrSi4", "space_group": "P-4m2", "property": "relaxed structure and formation energy", "method": {"name": "r²SCAN", "program": "dft", "known_error": "On alloys and other crystals with few anions or none in our tests, it missed measured formation enthalpies by 0.05 eV per atom and volumes by 1.5% on average. Its competing phases and elements may have used one too. Put on one zero, their energies agreed within 0.13 meV per atom in nine of ten, but about one magnetic run in fifty ended in another state."}, "notes": ["A learned potential took the relaxation's first steps, and DFT finished it. No distortion of lower symmetry was looked for, except any that an order of spins or orbitals brings, so the crystal may be unstable against one.", "The values with spin–orbit coupling rest on a further run, with no atom moved. All the others leave it out.", "The hull is built from a list of measured and predicted phases of these elements, in the same method. Most of those were relaxed by a learned potential and then loosely by DFT, which in a few left the potential's cell as it was.", "In our tests the cohesive energies of 22 transition metals missed by 0.4 eV per atom on average, and a compound carries its elements' errors in proportion.", "The states at the Fermi level are averaged over about 0.1 eV.", "A label such as Rh1 counts that element's sites, in the structure's order.", "The formation energy is relative to double hcp La, fcc Rh, fcc Ir and diamond Si.", "Our list of phases has no other structure of this formula, so none was compared."], "values": {"formation_energy_eV_per_atom": -1.131, "energy_above_hull_meV_per_atom": 0, "cohesive_energy_eV_per_atom": 6.13, "band_gap_eV": 0.0, "states_at_fermi_level_per_eV_per_atom": 0.47, "unenhanced_sommerfeld_coefficient_mJ_per_K2_per_mol_of_atoms": 1.12, "density_g_per_cm3": 8.39, "volume_Å3_per_atom": 17.64, "magnetic_order": "none", "formation_energy_with_spin_orbit_eV_per_atom": -1.129, "band_gap_with_spin_orbit_eV": 0.0, "states_at_fermi_level_with_spin_orbit_per_eV_per_atom": 0.47, "dimensions_of_bonding": 3, "is_polar": false, "nearest_neighbours_Å": {"Rh–Si": 2.4, "Ir–Si": 2.41, "La–Si": 3.21}, "neighbours": {"La": "8 Si (4 at 3.21 and 4 at 3.22 Å), 6 Rh (2 at 3.31 and 4 at 3.32 Å) and 2 Ir at 3.31 Å [2 more Si at 3.84 Å]", "Rh1 and Rh2": "4 Si at 2.40 Å, 4 Rh at 2.91 Å and 4 La at 3.32 Å", "Rh3": "4 Si at 2.41 Å, 4 Ir at 2.91 Å and 4 La at 3.31 Å", "Ir": "4 Si at 2.41 Å, 4 Rh at 2.91 Å and 4 La at 3.31 Å", "Si1": "2 Rh at 2.41 Å, 2 Ir at 2.41 Å, 1 Si at 2.71 Å and 4 La at 3.21 Å [1 more La at 3.84 Å]", "Si2": "4 Rh at 2.40 Å, 1 Si at 2.71 Å and 4 La at 3.22 Å [1 more La at 3.84 Å]"}, "lowest_mixture_of_other_formulas": [{"formula": "LaRh2Si2", "space_group": "I4/mmm", "share_of_atoms": 0.5, "formation_energy_eV_per_atom": -1.129, "structure_is_from": "the Materials Project"}, {"formula": "LaRhIrSi2", "space_group": "I-4m2", "share_of_atoms": 0.5, "formation_energy_eV_per_atom": -1.133, "structure_is_by_analogy": true}], "energy_above_that_mixture_meV_per_atom": 0}, "structure": {"cell": {"a": 4.122, "c": 10.381}, "sites": [["La", "2g", 0, 0.5, 0.2502], ["Rh", "1a", 0, 0, 0], ["Rh", "1b", 0.5, 0.5, 0], ["Rh", "1c", 0.5, 0.5, 0.5], ["Ir", "1d", 0, 0, 0.5], ["Si", "2g", 0, 0.5, 0.62], ["Si", "2g", 0, 0.5, 0.8807]], "relaxed_in": "r²SCAN", "before_relaxation": {"source": "a guess, made by putting other elements into another crystal's structure, and relaxing or resizing it with learned potentials", "space_group": "P-4m2", "cell": {"a": 4.118, "c": 10.457}, "sites": [["La", "2g", 0, 0.5, 0.25], ["Rh", "1a", 0, 0, 0], ["Rh", "1b", 0.5, 0.5, 0], ["Rh", "1c", 0.5, 0.5, 0.5], ["Ir", "1d", 0, 0, 0.5], ["Si", "2g", 0, 0.5, 0.6182], ["Si", "2g", 0, 0.5, 0.8828]]}}, "notes_on_the_results": {"notes": ["The relaxed crystal is itself among the listed phases, one built by analogy with a form of Nd₂RuRh₃Si₄.", "No lower state came from starting with parallel or opposed spins."]}, "run_times": {"relaxation_and_ground_state": ["The learned potential PET-MAD, first guess at the structure, which DFT may not use (10 atoms): 9 s on 4 vCPUs (Intel Xeon).", "r²SCAN single point, 10 runs (10 atoms): from 13 s (196 k-points, light settings) to 28 s (196 k-points, spin-polarised, light settings) on 4 vCPUs (AMD EPYC), summing to 3.7 min.", "r²SCAN single point, 2 runs (20 atoms, 108 k-points, spin-polarised, light settings): 25 to 30 s each on 16 vCPUs (AMD EPYC).", "r²SCAN relaxation, 2 runs (10 atoms): 15 s (256 k-points, 6 steps) and 15 s (486 k-points, 4 steps) on 16 vCPUs (AMD EPYC).", "r²SCAN single point with band energies (10 atoms, 256 k-points, bands at 126 k-points): 14 s on 16 vCPUs (AMD EPYC).", "r²SCAN single point with density of states (10 atoms, 147 k-points, 1,176-point k-mesh for the density of states): 31 s on 4 vCPUs (AMD EPYC).", "r²SCAN+SOC single point with density of states (10 atoms, 147 k-points, 1,176-point k-mesh for the density of states): 46 s on 16 vCPUs (AMD EPYC).", "Together these used 56 vCPU-minutes."]}}